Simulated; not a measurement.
{"formula": "Al", "space_group": "Fm-3m", "property": "sound speeds, the Debye temperature, and rough estimates of the thermal conductivity", "method": {"name": "Christoffel's equation for sound, starting from the crystal as relaxed in r²SCAN", "program": "VASP 6.6.1", "run_in": "r²SCAN", "by_quantity": ["Debye temperature, longitudinal speed of sound, transverse speed of sound: r²SCAN, from the elastic constants"], "in_general": "The elastic constants, from strained cells in the ground state's own method, give the speeds and the Debye temperature. Cahill's model gives the conductivity of a glass, and Slack's formula a rough one for the crystal, with no scattering calculated and the anharmonicity guessed from Poisson's ratio. In our test on 51 measured crystals, with r²SCAN's elastic constants, Slack's was typically off by a factor of 2.6, either way. The ground state's own program gives the stresses. Our own scripts fit the elastic constants to them, and apply the published formulas."}, "structure": {"cell": {"a": 3.987}, "sites": [["Al", "4a", 0, 0, 0]], "relaxed_in": "r²SCAN", "starting_structure": "a measured one from the Crystallography Open Database"}, "values": {"longitudinal_sound_speed_of_a_polycrystal_in_km/s": 7.36, "shear_sound_speed_of_a_polycrystal_in_km/s": 3.95, "Debye_mean_of_the_sound_speeds_in_km/s": 4.41, "highest_sound_speed_in_any_direction_in_km/s": 7.49, "lowest_sound_speed_in_any_direction_in_km/s": 3.7, "acoustic_impedance_of_a_polycrystal_in_MRayl": 20.8, "Debye_temperature_from_the_elastic_constants_in_K": 523, "least_lattice_thermal_conductivity_at_300_K_by_Cahill's_model_in_W/(m_K)": 1.1, "lattice_thermal_conductivity_at_300_K_by_Slack's_formula_in_W/(m_K)": null}, "notes_on_the_results": {"notes": ["Sound, from the elastic constants by VASP's r²SCAN: in a polycrystal 7.36 km/s lengthwise and 3.95 in shear, from a bulk modulus of 94.3 GPa, a shear modulus of 44.1 GPa and a density of 2.83 g/cm³. Its acoustic impedance is 20.8 MRayl.", "The three waves' speeds in km/s are 7.18, 4.13 and 4.13 along a. Over all directions they range from 3.70 to 7.49.", "Debye temperature: 523 K, from a mean speed of 4.41 km/s, which is over the single crystal's directions and weights the slowest waves most.", "Cahill's model gives 1.10 W/(m K) at 300 K for the conductivity that its lattice would have as a glass, which is roughly the least that it could have.", "In r²SCAN it is a metal, whose electrons carry and scatter heat, so Slack's estimate is left out."]}, "run_times": {"this_calculation": ["The learned potential PET-OMat, finite-difference Hessian to precondition DFT's relaxation, 2 runs (1 atom): 1 s each on 4 vCPUs (AMD EPYC).", "VASP, r²SCAN relaxation in a fixed cell for the elastic constants, 2 runs (1 atom, 29×29×29 k-mesh, 1 step): 57 to 72 s each on 16 vCPUs (AMD EPYC).", "Together these used 35 vCPU-minutes."]}}